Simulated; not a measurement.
{"fragment": "BH2", "formula": "BH2", "covered_by": "B*, 24 in the cell, or 23.6 a nm²", "face": "Ru(0001)", "about": "Part of a network of reactions for the thermal atomic layer deposition of Ru on itself. The slab was cut from the crystal at rev-vdW-DF2's lattice (a = 2.711, c = 4.276 Å), and is 6.4 Å thick, with its lowest 50% of atoms held. In rev-vdW-DF2's tests of this slab with Cl, CO and an adatom, a finer k-mesh than the energies' moved an energy of adsorption by up to 0.01 eV (0.5%), a wider cell (where the site was the same) by 0.01 eV (0.6%), and more held layers by 0.07 eV (3.3%), where the percentages are of those energies' mean size.", "method": "Plane-wave PAW DFT in our DFT code. rev-vdW-DF2 made the structures and vibrations, from starts that learned potentials proposed, and r²SCAN+rVV10, optB88-vdW and RPBE are single points on those structures. optB88-vdW is close kin to rev-vdW-DF2, so their agreement shows little. RPBE has no dispersion, so it binds large fragments too weakly, to the slab and to each other. A star marks what is adsorbed. Energies are electronic, with no zero-point energy unless they say so. PET-MAD ran with D3 dispersion. The slab is Ru64, with its lowest 32 atoms held, in a cell of 1.02 nm² by 25 Å, with a dipole correction. Its k-mesh is 2×2 shifted for structures and 3×3 shifted for energies, which are extrapolated from a Gaussian smearing of 0.2 eV. Each energy had a search for lower electronic states. rev-vdW-DF2's also tested for a magnet, and the other methods have spin only where it found one. In a bond or a structure the slab's atoms are marked (s) and the layer's (l), and z is from the slab's highest atom under the layer alone. Atoms count as bonded within 1.22 times the sum of their covalent radii plus 0.1 Å, and hollows of different stacking aren't told apart. Wavenumbers are with the slab held still, so by the reduced mass the stretch of a bond to one of its atoms is too low, by up to about half where that atom is much the lighter. The layer is held still too, so the stretch of a heavy atom's bond to one of its light atoms can be several times too low. The layer serves as the surface. Its atoms stay near their places in the lowest arrangement found in which all touch the slab, and none of the slab's moves by over about 1.8 Å. Each energy is taken against that layer alone. Whatever the equation names is added to the whole layer. Whether such a layer would form, or last at a process's temperature, isn't tested here.", "the_layer_alone_in_rev-vdW-DF2": {"copies_by_their_bonds": {"B to 3 Ru": 14, "B to 2 Ru": 7, "B to 1 Ru": 3}, "contacts_of_bonding_length_between_copies": {"B–B": 40}}, "known_errors": ["Against 9 binding energies of H, O and small molecules on Ru, Rh and Ir, derived from measurements, the mean absolute error was 0.33 eV (29% of the mean size) in rev-vdW-DF2, 0.49 (43%) in r²SCAN+rVV10, 0.33 (29%) in optB88-vdW and 0.29 (25%) in RPBE. In rev-vdW-DF2, all of them were too strong. RPBE's error is mostly that of NH₃ and two alkanes, which it binds too weakly or not at all. In rev-vdW-DF2, 7 differences between them of over 0.2 eV (0.61 on average) were 25% off, and 100% had the right sign. So rev-vdW-DF2 missed our pass mark (0.2 eV and 25%, with differences under 50% off and 85% right in sign). Trends between faces are barely tested. No measured case had a halogen, a precursor or a large ligand, or was on Mo or a compound.", "That check is of clean faces. Among spectators only two values were checked, water's binding among O on Ru and CO's barrier to burning among O on Rh (with 0.44 of a layer, against the measured 0.5), and the mean absolute error was 0.18 eV (20% of the mean size) in rev-vdW-DF2, 0.33 (37%) in r²SCAN+rVV10, 0.18 (21%) in optB88-vdW and 0.27 (30%) in RPBE. These are too few for a pass.", "A lower arrangement may exist. A fragment that is no step's reactant has seldom had such a start.", "Of 161 random states and tops on covered faces, a search twice as long from another seed found one lower by over 0.1 eV for 29 (18%), by 1.12 eV at most, and only a higher one for 25. It found one for 1 of the 2 that had none.", "In 14 random cases with no spin in the narrower cells, VASP's r²SCAN+rVV10 gave the saddles' heights over their two ends within 0.008 eV of this program's on average (1.0% of their mean size), and 0.04 eV at worst."], "search": "The learned potential PET-MAD relaxed 32 starts, and then 16 changes to the lowest. Another learned potential relaxed the lowest again, with more starts. DFT relaxed 4 of the proposed structures.", "reaction": "BH3(g) → BH2* + 0.5 H2(g)", "its_energy_eV": {"covered": {"rev-vdW-DF2": -1.84, "r²SCAN+rVV10": -1.87, "optB88-vdW": -1.76, "RPBE": -1.48, "range": "0.39 eV, 22% of their mean size (0.11 eV without RPBE)", "signs": "agree"}, "clean": {"rev-vdW-DF2": -2.3, "r²SCAN+rVV10": -2.56, "optB88-vdW": -2.09, "RPBE": -1.78}}, "rise_from_the_clean_face_eV": {"rev-vdW-DF2": 0.47, "r²SCAN+rVV10": 0.68, "optB88-vdW": 0.33, "RPBE": 0.3, "range": "0.38 eV, 85% of their mean size (0.35 eV without RPBE)", "signs": "agree"}, "in_rev-vdW-DF2": {"bonded": "B to 3 B", "bonded_on_the_clean_face": "B to 3 Ru; H to 1 Ru (×2)", "bonds_to_the_slab_Å": {"B1–B(l)": [1.67, 1.89, 2.02]}, "own_bonds_Å": {"B1–H2": 1.2, "B1–H3": 1.21}, "bader_charge_e": 0.24, "bader_charges_e": {"B1": 1.33, "H2": -0.54, "H3": -0.55}, "work_function_eV": {"the_layer_alone": 5.31, "with_it": 5.5}, "structure_Å": "B1 0.00 0.00 2.87; H2 -0.22 -1.04 3.44; H3 0.18 1.01 3.51; B(l) 1.59 -0.58 1.78; B(l) -1.41 0.23 1.64; B(l) 0.21 0.20 1.22"}, "run_times": ["a search for a fragment's layers with the learned potential PET-MAD (88 atoms): 1,464 s on 16 vCPUs (AMD EPYC).", "anneals by molecular dynamics, and relaxations with a learned potential, and not DFT (88 atoms): 87 s on one shared H100.", "relaxations with a learned potential, and not DFT, 2 runs (88 to 91 atoms): 2 to 21 s each on one shared H100.", "rev-vdW-DF2 relaxation of a slab in our DFT code, 9 runs (88 to 91 atoms): 61 to 219 s each on 16 vCPUs (AMD EPYC, Intel Xeon).", "rev-vdW-DF2 single point on a slab in our DFT code, with a search for lower electronic states, 5 runs (88 to 91 atoms): 57 to 710 s each on 16 vCPUs (AMD EPYC, Intel Xeon).", "a search for a fragment's poses with the learned potential PET-MAD (91 atoms): 189 s on 16 vCPUs (Intel Xeon).", "r²SCAN+rVV10 single point on a slab in our DFT code, with a search for lower electronic states, 2 runs (88 to 91 atoms): 271 to 493 s each on 16 vCPUs (AMD EPYC, Intel Xeon).", "optB88-vdW single point on a slab in our DFT code, with a search for lower electronic states, 2 runs (88 to 91 atoms): 52 to 114 s each on 16 vCPUs (Intel Xeon).", "RPBE single point on a slab in our DFT code, with a search for lower electronic states, 2 runs (88 to 91 atoms): 55 to 123 s each on 16 vCPUs (AMD EPYC, Intel Xeon).", "rev-vdW-DF2 force constants of an adsorbate by finite differences in our DFT code (91 atoms): 566 s on 16 vCPUs (Intel Xeon)."]}